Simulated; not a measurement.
{"formula": "NbFeIrPt", "space_group": "I-4m2", "property": "relaxed structure and formation energy", "method": {"name": "r²SCAN", "program": "dft", "known_error": "On magnetic metals in our tests, it missed measured formation enthalpies by 0.08 eV per atom and volumes by 2% on average. Its competing phases and elements may have used any of our builds. Put on one zero, their energies agreed within 0.13 meV per atom in nine of ten, but about one magnetic run in fifty ended in another state."}, "notes": ["A learned potential took the relaxation's first steps, and DFT finished it. No distortion of lower symmetry was looked for, except any that an order of spins or orbitals brings, so the crystal may be unstable against one.", "The values with spin–orbit coupling rest on a further run, with no atom moved and the spins started along c. All the others leave it out.", "The hull is built from a list of measured and predicted phases of these elements, in the same method. Most of those were relaxed by a learned potential and then loosely by DFT, which in a few left the potential's cell as it was.", "In our tests the cohesive energies of 22 transition metals missed by 0.4 eV per atom on average, and a compound carries its elements' errors in proportion.", "The states at the Fermi level are averaged over about 0.1 eV.", "Our list of phases has no other structure of this formula, so none was compared.", "r²SCAN puts the magnetic metals Cr, Fe and Co too low in energy beside many of their compounds, so one that has been made can seem unstable, most of all where that element is among its competing phases. In our tests, the formation energies of CoSb, Co₂P, Zr₂Co, HfCo₂, FeGe, FeSi and Cr₃Si lay about 0.1 to 0.2 eV per atom above measured ones, but those of Pt's alloys with Cr or Fe (CrPt₃, FePt, FePt₃ and Fe₃Pt) lay about as far below.", "r²SCAN can give a metal moments that are too large, or that the real one lacks, and can choose the wrong order."], "values": {"formation_energy_eV_per_atom": -0.537, "energy_above_hull_meV_per_atom": 9, "cohesive_energy_eV_per_atom": 6.51, "band_gap_eV": 0.0, "states_at_fermi_level_per_eV_per_atom": 0.51, "unenhanced_sommerfeld_coefficient_mJ_per_K2_per_mol_of_atoms": 1.21, "density_g_per_cm3": 15.07, "volume_Å3_per_atom": 14.77, "magnetic_order": "ferromagnetic", "kind_of_order_is_decided_in_this_method": true, "net_moment_μB_per_formula_unit": 2.83, "formation_energy_with_spin_orbit_eV_per_atom": -0.529, "band_gap_with_spin_orbit_eV": 0.0, "states_at_fermi_level_with_spin_orbit_per_eV_per_atom": 0.51, "dimensions_of_bonding": 3, "is_polar": false, "nearest_neighbours_Å": {"Fe–Ir": 2.74, "Nb–Ir": 2.74, "Nb–Pt": 2.74}, "neighbours": {"Nb": "4 Ir at 2.74 Å, 4 Pt at 2.74 Å and 4 Fe at 2.78 Å [cuboctahedron]", "Fe": "4 Ir at 2.74 Å, 4 Pt at 2.74 Å and 4 Nb at 2.78 Å [cuboctahedron]", "Ir": "4 Nb at 2.74 Å, 4 Fe at 2.74 Å and 4 Pt at 2.78 Å [cuboctahedron]", "Pt": "4 Nb at 2.74 Å, 4 Fe at 2.74 Å and 4 Ir at 2.78 Å [cuboctahedron]"}, "shortest_distances_of_other_pairs_Å": {"Nb–Nb": 3.93, "Fe–Fe": 3.93, "Ir–Ir": 3.93, "Pt–Pt": 3.93}, "lowest_mixture_of_other_formulas": [{"formula": "NbIr3", "space_group": "P6_3/mmc", "share_of_atoms": 0.333, "formation_energy_eV_per_atom": -0.687, "structure_is_by_analogy": true}, {"formula": "Fe8Pt", "space_group": "R-3", "share_of_atoms": 0.281, "formation_energy_eV_per_atom": -0.118, "structure_is_from": "our own calculations"}, {"formula": "NbPt", "space_group": "P4/mmm", "share_of_atoms": 0.229, "formation_energy_eV_per_atom": -0.71, "structure_is_by_analogy": true}, {"formula": "NbPt2", "space_group": "Immm", "share_of_atoms": 0.156, "formation_energy_eV_per_atom": -0.77, "structure_is_from": "the Materials Project"}], "energy_above_that_mixture_meV_per_atom": 9}, "structure": {"cell": {"a": 3.926, "c": 7.665}, "sites": [["Nb", "2a", 0, 0, 0], ["Fe", "2b", 0, 0, 0.5], ["Ir", "2c", 0, 0.5, 0.25], ["Pt", "2d", 0, 0.5, 0.75]], "relaxed_in": "r²SCAN", "before_relaxation": {"source": "a calculated one from the Alexandria database", "space_group": "I-4m2", "cell": {"a": 3.93, "c": 7.757}, "sites": [["Nb", "2a", 0, 0, 0], ["Fe", "2b", 0, 0, 0.5], ["Ir", "2c", 0, 0.5, 0.25], ["Pt", "2d", 0, 0.5, 0.75]]}}, "notes_on_the_results": {"notes": ["The formation energy is relative to bcc Nb, ferromagnetic bcc Fe, fcc Ir and fcc Pt.", "The NbIr₃ in the mixture lies 9 meV per atom below a measured form, which is in space group Pm-3m (COD 1538111)."]}, "run_times": {"relaxation_and_ground_state": ["The learned potential PET-OMat, first guess at the structure, which DFT may not use (4 atoms): 9 s on 4 vCPUs (AMD EPYC).", "r²SCAN single point, 10 runs: from 7 s (4 atoms, 800 k-points, light settings) to 45 s (16 atoms, 200 k-points, spin-polarised, light settings) on 4 vCPUs (AMD EPYC), summing to 3.2 min.", "r²SCAN single point, 2 runs (spin-polarised, light settings): 14 s (8 atoms, 500 k-points) and 21 s (16 atoms, 256 k-points) on 16 vCPUs (AMD EPYC).", "r²SCAN relaxation (4 atoms, 800 k-points, spin-polarised, 5 steps): 20 s on 4 vCPUs (AMD EPYC).", "r²SCAN relaxation, 2 runs (spin-polarised, 5 steps): 16 s (8 atoms, 300 k-points) and 24 s (4 atoms, 3,456 k-points) on 16 vCPUs (AMD EPYC).", "r²SCAN single point with band energies (4 atoms, 3,456 k-points, bands at 301 k-points, spin-polarised): 18 s on 16 vCPUs (AMD EPYC).", "r²SCAN single point with density of states (4 atoms, 15×15×15 k-mesh, spin-polarised): 16 s on 16 vCPUs (AMD EPYC).", "r²SCAN+SOC single point with density of states (4 atoms, 15×15×15 k-mesh): 38 s on 16 vCPUs (AMD EPYC).", "Together these used 54 vCPU-minutes."]}}